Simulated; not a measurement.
{"formula": "Ba2TeBr2F", "space_group": "Ibam", "property": "orbital make-up of the electronic states", "method": {"name": "r²SCAN+rVV10, with Löwdin's projections of the states", "program": "our DFT code", "known_error": "In our tests on 61 crystals, our DFT code and VASP agreed within 0.05 eV on a centre and 1 point on a share nine times in ten, but another choice of orbitals often changes a share by 10 to 60% of itself, and typically moves a centre by 0.1 eV, or by 0.3 for an early metal's d and 0.7 for a metal's p."}, "notes": ["Our DFT code projects the states on free atoms' orbitals, made orthogonal by Löwdin's method, and our own script averages over energy, so counts and shares are approximate.", "A shell's centre is the mean energy of the middle 80% of its filled states, over all its element's atoms, and its marks are the means around their 10% and 90% points. Its count includes its share of the bonds, so a formally empty shell has one too.", "What a shell has below the lowest energy that is counted, as in the 2s bands of N, O and F, is left out, so its count can be short.", "Energies are from the Fermi level, and states are counted down to −12 eV, or −17 for Ba 5p and Te 5s. A shell may have gaps between its marks, so its centre is a mean and needn't be a level. Weight in a distant band can pull a mark far out, and the centre too.", "Densities of states are of both spins, and are converged to about 5%, except beside narrow peaks and in dips. Those at the Fermi level are averaged over about 0.1 eV, so beside a steep edge they take in its tail.", "The rest of the states lies in shells that aren't named, such as most elements' outer s, or in no orbital, as between the atoms. Most metals' empty p shells aren't projected on, so their neighbours' counts and shares take in part of that weight.", "The empty d shell of Ba is projected on for the shares, and not for the counts.", "The d shell of Ba is wide enough to take in part of the neighbours' states, so its weight at the Fermi level can be too high.", "These states are calculated without spin–orbit coupling, which would split Ba 5p, Br 4p and Te 5p.", "The remaining notes are on the crystal's structure and ground state.", "Without a U, r²SCAN+rVV10 can turn an insulating oxide or halide with moments into a metal.", "r²SCAN+rVV10 can give a metal moments that are too large, or that the real one lacks, and can choose the wrong order."], "caution": "The crystal's structure or ground state is in some doubt; see the notes after the results.", "structure": {"cell": {"a": 8.772, "b": 14.473, "c": 6.155}, "sites": [["Ba", "8j", 0.1789, 0.394, 0], ["Te", "4a", 0, 0, 0.25], ["Br", "8j", 0.1642, 0.6881, 0], ["F", "4b", 0.5, 0, 0.25]], "relaxed_in": "r²SCAN+rVV10", "starting_structure": "a calculated one from the Alexandria database"}, "values": {"filled_shells": {"Ba 5p": {"electrons_per_atom": 6.0, "centre_eV": -12.82, "lower_mark_eV": -13.0, "upper_mark_eV": -12.3}, "Te 5s": {"electrons_per_atom": 1.9, "centre_eV": -10.19, "lower_mark_eV": -11.6, "upper_mark_eV": -8.2}, "Te 5p": {"electrons_per_atom": 4.7, "centre_eV": -1.6, "lower_mark_eV": -3.6, "upper_mark_eV": -0.4}, "Br 4p": {"electrons_per_atom": 5.7, "centre_eV": -3.02, "lower_mark_eV": -3.6, "upper_mark_eV": -2.5}, "F 2p": {"electrons_per_atom": 5.7, "centre_eV": -5.12, "lower_mark_eV": -5.3, "upper_mark_eV": -4.6}}, "states_at_the_fermi_level_per_eV_per_atom": 0.17, "mean_states_per_eV_per_atom_in_ranges_from_the_fermi_level": {"−1.5 to 0 eV": 0.29, "−0.3 to 0 eV": 0.21, "0 to 0.3 eV": 0.085, "0 to 1.5 eV": 0.039}, "shares_at_the_fermi_level_percent": {"Te 5p": 87, "Ba 5d": 9, "Te 5s": 1, "Br 4p": 1, "the rest": 1}, "states_at_the_fermi_level_per_eV_per_atom_of_its_element": {"Ba 5d": 0.048, "Te 5s": 0.014, "Te 5p": 0.89, "Br 4p": 0.004, "F 2p": 0.003}}, "ground_state": {"method": "r²SCAN+rVV10", "program": "our DFT code", "energy_above_hull_meV_per_atom": 64, "magnetic_order": "ferromagnetic", "kind_of_order_is_decided_in_this_method": false}, "notes_on_the_results": {"notes": ["Within 1.5 eV of the Fermi level the density of states, per eV and atom and averaged over about 0.1 eV, is highest (0.61) at the lower end of that range. Within 1.5 eV of the Fermi level it is lowest (0.028) at +0.90 eV.", "The remaining notes are on the crystal's structure and ground state.", "The magnetic order is undecided, since no order with opposed spins was tried."]}, "run_times": {"this_property": ["Our DFT code, r²SCAN+rVV10 single point with density of states, 6 runs (12 atoms, 12×12×12 k-mesh for the density of states, spin-polarised): from 3.4 min (7×7×7 k-mesh) to 7.8 min (10×10×10 k-mesh) on 16 vCPUs (Intel Xeon), summing to 30 min.", "Of these, the runs added for the analysis of the shells (methods run: r²SCAN+rVV10) used 3.6 vCPU-hours.", "Of these, the runs added for the analysis of the Fermi level (methods run: r²SCAN+rVV10) used 4.3 vCPU-hours.", "A calculation may also rest on runs that weren't added for it."]}}